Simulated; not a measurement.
{"formula": "Nd2Ti2O7", "space_group": "P2_1", "property": "the electronic and static permittivities, Born charges and optical vibrations at Γ", "method": {"name": "the dielectric response, starting from the crystal as relaxed in r²SCAN+D4", "program": "our DFT code", "run_in": "r²SCAN+D4", "as_run": ["Our DFT code calculated the response to a field by perturbation theory in r²SCAN, and the vibrations at Γ from displacements in r²SCAN+D4, for the relaxed crystal."], "by_quantity": ["birefringence: r²SCAN, of the electrons alone, at long wavelengths; in size", "electronic permittivity: r²SCAN", "refractive index: r²SCAN, of the electrons alone, at long wavelengths"], "in_general": "Perturbation theory gives the electronic permittivity and, except in most magnets, the Born charges. Where it can't take the ground state's functional, another stands in. Harmonic vibrations give the ions' part. Against measurements, r²SCAN's electronic permittivity was typically 5% off (HSE06's 2%), at worst 31% high or 66% low, and the top frequency 3%. Across 120 crystals, r²SCAN's static permittivity was typically 4% off below 20, and 21% above. Our DFT code gives the electrons' response and force constants. A repeat uses VASP. Our own scripts take slopes where runs give only forces or Berry phases, impose symmetry and sum rules, find the modes, and apply Gonze and Lee's formulas.", "caveats": ["Our PAW files hold the 4f electrons of Nd in the core, as those of a trivalent ion, so its 4f moments and levels are left out unless a method treats that shell by name."]}, "notes": ["Our DFT code calculated the response to a field by perturbation theory in r²SCAN, and the vibrations at Γ from displacements in r²SCAN+D4, for the relaxed crystal."], "structure": {"cell": {"a": 7.66, "b": 5.476, "c": 13.061, "beta": 98.51}, "sites": [["Nd", "2a", 0.1452, 0, 0.0723], ["Nd", "2a", 0.2292, 0.5971, 0.4101], ["Nd", "2a", 0.2814, 0.1082, 0.6208], ["Nd", "2a", 0.3509, 0.5684, 0.8829], ["Ti", "2a", 0.0315, 0.5931, 0.6196], ["Ti", "2a", 0.0733, 0.0676, 0.8205], ["Ti", "2a", 0.4145, 0.5601, 0.1742], ["Ti", "2a", 0.4719, 0.0948, 0.3779], ["O", "2a", 0.0225, 0.9097, 0.6832], ["O", "2a", 0.0427, 0.3339, 0.5193], ["O", "2a", 0.0782, 0.8001, 0.9061], ["O", "2a", 0.1162, 0.3971, 0.7277], ["O", "2a", 0.1302, 0.2847, 0.9289], ["O", "2a", 0.1741, 0.6601, 0.1954], ["O", "2a", 0.2228, 0.0415, 0.3908], ["O", "2a", 0.2729, 0.6828, 0.5921], ["O", "2a", 0.3271, 0.0027, 0.8063], ["O", "2a", 0.3734, 0.2773, 0.1114], ["O", "2a", 0.4094, 0.7684, 0.0583], ["O", "2a", 0.4328, 0.4137, 0.3184], ["O", "2a", 0.4676, 0.3347, 0.521], ["O", "2a", 0.4975, 0.4012, 0.7307]], "relaxed_in": "r²SCAN+D4", "starting_structure": "a measured one from the Crystallography Open Database"}, "values": {"electronic_permittivity": "5.09 (in r²SCAN)", "static_permittivity": 36.1, "refractive_index": "2.256 (in r²SCAN)", "birefringence": "0.101 (in r²SCAN)", "lowest_optical_vibration_at_Γ_in_cm⁻¹": 62, "highest_vibration_at_Γ_without_the_longitudinal_shift_in_cm⁻¹": 819, "highest_vibration_at_Γ_with_the_longitudinal_shift_in_cm⁻¹": 850}, "notes_on_the_results": {"notes": ["Electronic permittivity ε∞, with the ions held: 5.23 along b, and from 4.79 to 5.25 in the plane of a and c, with a mean of 5.09. Well below the gap and above the vibrations, the mean gives a refractive index of 2.256, and the birefringence is 0.101.", "Born charges in e, as means over directions, with their range over an element's sites: Nd +3.91 to +4.32, Ti +5.41 to +5.57, O −2.98 to −2.54.", "Static permittivity, with the ions free and the cell held: 33.7 along b, and from 25.2 to 49.3 in the plane of a and c, with a mean of 36.1. Of the 31.0 that the ions add to the mean, 4.42 comes from the vibration at 214 cm⁻¹ (kinetic energy 49% O, 39% Ti and 12% Nd). The lowest vibration that adds 0.1 or more is at 62 cm⁻¹ (75% Nd, 13% O and 11% Ti), and adds 1.38. The polar vibrations' mean frequency, weighted by what each adds and taken over inverse squares, is 145 cm⁻¹.", "Optical vibrations at Γ, without the longitudinal shift, run from 62 to 819 cm⁻¹, and number 129. The lowest one's kinetic energy is 75% Nd, 13% O and 11% Ti, and the highest one's 86% O and 14% Ti. With the field that a long polar wave brings, the highest frequency in any direction is 850 cm⁻¹."]}, "run_times": {"this_calculation": ["Our DFT code, r²SCAN+D4 finite-difference Γ-point phonons with their ground state (44 atoms, 18 k-points): 23 min on 16 vCPUs (AMD EPYC).", "Our DFT code, r²SCAN DFPT permittivity and Born charges with their ground state (44 atoms, 18 k-points, 6×6×6 k-mesh for the field's response in a reduced basis): 9.1 min on 16 vCPUs (AMD EPYC).", "Together these used 8.5 vCPU-hours."]}}